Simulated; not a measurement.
{"material": "amorphous SiO₂/largely crystalline HfO₂ with an oxide layer of 75% Sr and 25% Ta", "family": "dipole layers between amorphous silica and largely crystalline hafnia", "design": {"dopant": "Sr", "codopant": "Ta", "share": 25}, "added_cations_1e14_per_cm2": {"Sr": 5.44, "Ta": 1.81}, "method": "Learned potentials made this structure. NEP89 quenched the two films, and PET-MAD relaxed them, and then, with every mass set to 25 u, melted the middle of the stack at 5000 K, held it at 3200 K for 4.5 ps, cooled it to 1400 K in 9 ps and then to 100 K, and relaxed it. r²SCAN at 500 eV (PAW, Γ point, dipole correction) then relaxed it for up to 12 steps, towards 0.12 eV/Å. Atoms tagged 0 stayed where the potentials put them, and those tagged 2 moved as one body. The undoped stacks' and crystalline oxides' values were calculated beforehand in the DFT code, with the same PAW files. A threshold shift is the vacuum step of a blank, which is the same stack with a layer of HfO₂, less this stack's.", "check_against_measurements": "This method missed its check: for six elements, differences between mean shifts were 0.32 V off, where 0.25 was allowed and predicting no change gives 0.44. That supports a large change's direction, and not its size. The other quantities are unchecked. Measured with Sr alone, in other stacks: the most negative of five caps of unknown dose (Kirsch et al., Applied Physics Letters, 2008), whose shifts were 0.25 to 0.6 V in size (Sivasubramani et al., VLSI Symposium 2007).", "limits": "There is no silicon channel, gate metal or fixed charge, and the layer was put at the interface by hand. The potentials have no explicit long-range electrostatics. PET-MAD's energies favour large dipoles more than r²SCAN's do, so it probably exaggerates differences between layers. The slab's free faces can set its gap. The melt's height is fixed by an assumed volume for each oxide, which the added thickness mostly repeats.", "note": "This is one small glass. Its step scatters from glass to glass by 0.6 to 1.2 V, depending on the layer, so only the mean of many is a prediction. A state's shares are as the DFT code divides it among the atoms, and another division would give other shares.", "zero_of_the_shifts": "The blank only adds HfO₂ to HfO₂, which should shift nothing, yet its vacuum step lies 0.26 ± 0.05 V from that of the stack with no layer, for an unknown cause. So the zero of these shifts is unsure by about that much, and those from the blank were mostly more negative than the measured ones.", "threshold_shift_of_all_cells_V": {"mean": -0.908, "standard_error": 0.078, "cells": 128, "mean_from_the_stack_with_no_layer": -0.643}, "r2SCAN": {"vacuum_step_hafnia_less_silica_eV": -1.214, "slab_gap_eV": 4.363, "highest_filled_state_shares": {"O": 0.94, "Si": 0.04, "Hf": 0.0, "Ta": 0.0, "Sr": 0.02}, "lowest_empty_state_shares": {"O": 0.41, "Si": 0.0, "Hf": 0.57, "Ta": 0.0, "Sr": 0.01}, "threshold_shift_V": -0.681, "largest_force_left_eV_per_angstrom": 0.119, "dopants": {"Sr": {"effective_coordination_number": 5.26, "oxygen_bond_angstrom": 2.548, "share_of_its_oxygens_on_Si": 0.46, "share_of_its_oxygens_on_Hf": 0.5}, "Ta": {"effective_coordination_number": 4.45, "oxygen_bond_angstrom": 1.909, "share_of_its_oxygens_on_Si": 0.5, "share_of_its_oxygens_on_Hf": 0.3}}, "Si_O_Si_bridges": 42, "oxygens_on_one_Si": 12, "O_O_bonds": 0}, "structure_from_the_learned_potentials": {"cell_angstrom": [10.5, 10.5, 29.0], "elements": "O O O O Si Si O Si Si Si Si O O Si O O O O Si O O O Si O O O Si Si O Si Si Si Si O O O O Si O O O Si O Si O O O O Si O O O O O O Si Si O Si O O O O O Si O O O O Si O O Hf O O O O O O O O O O O O O O Hf O Hf O Hf O O Hf O O O O O Hf Hf O Hf O O O O O Hf O Hf Hf Hf O Hf O Hf O Hf O O O O O O Hf Hf Hf O Hf O O O Hf Hf Hf O O O O Hf Hf O O O Ta O Ta O O Sr Sr O O Sr O Sr Sr Sr O O O", "tags": "1110011010111111010010010010010001010111011110111000001101001110101001011121111211222112221122121211212122222221122212121212111222121121211211121111111111111111111", "positions_angstrom": [[0.074, 2.338, 15.246], [0.963, 5.602, 11.04], [9.275, 4.431, 15.018], [1.158, 9.436, 7.151], [10.282, 9.322, 7.957], [7.331, 6.144, 12.244], [0.614, 10.491, 11.704], [3.871, 9.848, 6.465], [10.416, 3.598, 14.146], [7.702, 5.45, 6.416], [3.374, 0.481, 9.18], [3.958, 6.602, 10.661], [0.067, 7.998, 11.548], [7.224, 9.126, 12.453], [3.447, 9.817, 13.035], [6.812, 2.34, 14.21], [6.388, 6.367, 6.217], [10.199, 2.003, 10.472], [8.786, 3.986, 8.81], [4.925, 8.612, 6.295], [10.242, 4.69, 8.936], [4.45, 1.598, 8.786], [5.206, 7.167, 6.978], [5.288, 1.221, 12.398], [5.641, 7.363, 8.543], [8.546, 9.056, 5.377], [3.013, 9.537, 14.659], [4.771, 2.083, 7.273], [7.656, 3.997, 5.682], [0.957, 5.69, 9.277], [1.164, 9.407, 5.539], [3.706, 4.853, 7.873], [9.131, 0.048, 5.78], [4.896, 4.877, 9.018], [3.899, 6.18, 6.938], [8.261, 3.635, 10.292], [9.299, 10.493, 7.41], [9.049, 2.692, 11.36], [5.786, 9.254, 11.732], [1.356, 4.331, 14.048], [9.624, 7.906, 7.496], [10.022, 9.441, 11.091], [1.908, 8.298, 14.577], [6.82, 1.365, 12.982], [1.848, 0.914, 9.45], [0.422, 7.996, 5.131], [9.75, 3.283, 12.695], [6.478, 6.129, 10.868], [5.259, 6.31, 9.794], [3.931, 3.467, 7.042], [6.352, 2.299, 7.141], [4.395, 0.877, 6.23], [0.125, 0.099, 5.074], [2.744, 9.601, 5.28], [0.128, 6.487, 13.508], [1.151, 1.375, 10.892], [9.46, 7.758, 5.861], [7.342, 7.622, 12.985], [7.792, 2.586, 6.488], [8.871, 6.288, 5.641], [8.85, 5.923, 11.698], [7.876, 1.688, 11.833], [3.843, 10.305, 10.57], [8.246, 1.367, 5.498], [4.574, 10.311, 12.009], [8.867, 2.793, 7.699], [2.134, 2.287, 11.695], [2.251, 5.004, 8.572], [7.91, 5.144, 8.022], [10.343, 6.434, 11.941], [3.472, 9.816, 8.053], [10.268, 9.568, 9.529], [9.591, 3.422, 16.766], [3.342, 4.494, 18.128], [1.544, 9.465, 23.924], [5.988, 7.635, 18.104], [3.296, 7.648, 18.22], [8.508, 7.561, 18.364], [5.732, 6.008, 20.015], [6.787, 5.966, 23.926], [3.247, 9.421, 20.278], [2.268, 0.264, 15.372], [1.859, 7.714, 22.107], [9.602, 9.47, 23.874], [9.598, 5.974, 23.881], [7.838, 9.954, 16.798], [0.54, 5.912, 19.887], [5.639, 0.717, 23.495], [4.389, 4.224, 21.914], [8.231, 5.97, 22.404], [5.773, 9.355, 19.987], [4.624, 7.679, 19.775], [4.389, 0.717, 21.909], [7.115, 4.219, 22.111], [7.209, 5.922, 18.593], [7.114, 0.718, 22.11], [3.166, 6.005, 20.238], [4.345, 5.977, 23.872], [8.497, 5.952, 20.307], [3.387, 6.126, 13.72], [5.643, 4.218, 23.498], [4.568, 0.535, 19.763], [7.113, 7.718, 22.113], [4.41, 4.334, 19.781], [1.862, 0.717, 22.107], [9.641, 0.718, 21.92], [9.601, 2.468, 23.875], [6.788, 9.468, 23.926], [1.86, 4.221, 22.101], [2.977, 9.466, 22.39], [4.346, 9.469, 23.864], [10.138, 0.825, 19.725], [2.015, 9.368, 18.62], [0.396, 0.716, 23.502], [9.64, 4.221, 21.922], [5.639, 7.718, 23.499], [0.616, 4.187, 17.837], [0.397, 4.217, 23.502], [7.196, 10.338, 13.582], [0.394, 7.715, 23.505], [9.282, 1.744, 17.95], [1.543, 5.963, 23.925], [8.586, 9.609, 20.041], [1.544, 2.47, 23.918], [6.095, 3.935, 18.766], [3.774, 2.42, 20.136], [7.392, 2.474, 18.547], [2.98, 5.968, 22.393], [8.229, 9.468, 22.403], [4.346, 2.469, 23.863], [10.017, 4.178, 19.867], [6.788, 2.468, 23.922], [6.219, 0.884, 18.544], [0.604, 2.499, 20.076], [8.231, 2.468, 22.401], [9.934, 7.716, 19.785], [2.978, 2.47, 22.388], [3.539, 0.28, 18.108], [8.446, 2.438, 20.28], [9.642, 7.715, 21.92], [0.609, 9.476, 20.115], [1.946, 5.964, 18.355], [7.287, 9.218, 18.505], [4.388, 7.717, 21.911], [0.753, 7.793, 18.17], [8.626, 4.362, 18.35], [1.783, 6.332, 14.505], [0.834, 0.377, 18.012], [6.735, 4.197, 15.158], [4.41, 9.101, 15.349], [4.978, 4.064, 15.352], [4.673, 6.783, 16.1], [3.156, 4.389, 11.954], [6.849, 5.112, 13.384], [2.083, 6.069, 16.298], [10.228, 10.413, 15.904], [6.916, 5.571, 16.485], [2.378, 2.245, 17.141], [5.89, 0.471, 15.923], [2.394, 8.25, 10.594], [1.062, 7.218, 9.014], [7.494, 2.896, 16.52], [8.471, 9.514, 11.494]]}, "structure_after_r2SCAN": {"cell_angstrom": [10.5, 10.5, 29.0], "elements": "O O O O Si Si O Si Si Si Si O O Si O O O O Si O O O Si O O O Si Si O Si Si Si Si O O O O Si O O O Si O Si O O O O Si O O O O O O Si Si O Si O O O O O Si O O O O Si O O Hf O O O O O O O O O O O O O O Hf O Hf O Hf O O Hf O O O O O Hf Hf O Hf O O O O O Hf O Hf Hf Hf O Hf O Hf O Hf O O O O O O Hf Hf Hf O Hf O O O Hf Hf Hf O O O O Hf Hf O O O Ta O Ta O O Sr Sr O O Sr O Sr Sr Sr O O O", "tags": "1110011010111111010010010010010001010111011110111000001101001110101001011121111211222112221122121211212122222221122212121212111222121121211211121111111111111111111", "positions_angstrom": [[0.389, 2.192, 14.977], [1.084, 5.608, 11.017], [9.606, 4.313, 14.938], [1.158, 9.436, 7.151], [10.282, 9.322, 7.957], [7.502, 6.044, 12.161], [0.57, 10.55, 11.725], [3.871, 9.848, 6.465], [10.676, 3.497, 13.969], [7.702, 5.45, 6.416], [3.414, 0.46, 9.196], [4.052, 6.566, 10.666], [0.279, 8.031, 11.578], [7.298, 8.97, 12.409], [3.568, 9.659, 12.976], [6.987, 2.151, 14.197], [6.388, 6.367, 6.217], [10.252, 2.02, 10.358], [8.786, 3.986, 8.81], [4.925, 8.612, 6.295], [10.243, 4.671, 8.968], [4.45, 1.598, 8.786], [5.206, 7.167, 6.978], [5.42, 1.086, 12.366], [5.641, 7.363, 8.543], [8.546, 9.056, 5.377], [3.302, 9.41, 14.628], [4.771, 2.083, 7.273], [7.656, 3.997, 5.682], [0.959, 5.675, 9.284], [1.164, 9.407, 5.539], [3.706, 4.853, 7.873], [9.131, 0.048, 5.78], [4.92, 4.864, 8.992], [3.899, 6.18, 6.938], [8.25, 3.598, 10.284], [9.299, 10.493, 7.41], [9.105, 2.645, 11.292], [5.882, 9.121, 11.654], [1.576, 4.306, 13.844], [9.624, 7.906, 7.496], [10.101, 9.407, 11.087], [2.11, 8.242, 14.69], [6.952, 1.215, 12.94], [1.887, 0.841, 9.482], [0.422, 7.996, 5.131], [9.857, 3.265, 12.583], [6.588, 6.039, 10.815], [5.335, 6.275, 9.782], [3.931, 3.467, 7.042], [6.352, 2.299, 7.141], [4.395, 0.877, 6.23], [0.125, 0.099, 5.074], [2.744, 9.601, 5.28], [0.309, 6.482, 13.512], [1.164, 1.375, 10.875], [9.46, 7.758, 5.861], [7.388, 7.478, 12.981], [7.792, 2.586, 6.488], [8.871, 6.288, 5.641], [9.024, 6.0, 11.593], [8.011, 1.566, 11.796], [3.944, 10.26, 10.543], [8.246, 1.367, 5.498], [4.693, 10.186, 11.966], [8.867, 2.793, 7.699], [2.158, 2.274, 11.673], [2.251, 5.004, 8.572], [7.91, 5.144, 8.022], [10.513, 6.463, 11.95], [3.472, 9.816, 8.053], [10.321, 9.558, 9.527], [10.045, 3.227, 16.609], [3.857, 4.196, 18.026], [2.153, 9.172, 23.802], [6.506, 7.372, 17.978], [3.825, 7.36, 18.091], [9.04, 7.283, 18.252], [6.286, 5.731, 19.9], [7.395, 5.674, 23.805], [3.815, 9.126, 20.151], [2.71, 0.209, 15.344], [2.467, 7.422, 21.985], [10.21, 9.177, 23.752], [10.207, 5.681, 23.76], [8.258, 9.689, 16.645], [1.103, 5.61, 19.788], [6.248, 0.424, 23.373], [4.998, 3.931, 21.792], [8.84, 5.677, 22.283], [6.337, 9.074, 19.866], [5.175, 7.4, 19.645], [4.997, 0.424, 21.787], [7.723, 3.926, 21.989], [7.742, 5.656, 18.486], [7.722, 0.425, 21.989], [3.736, 5.728, 20.116], [4.953, 5.684, 23.75], [9.075, 5.673, 20.186], [3.552, 6.157, 13.555], [6.251, 3.926, 23.377], [5.116, 0.245, 19.651], [7.721, 7.426, 21.991], [4.958, 4.048, 19.662], [2.47, 0.424, 21.985], [10.25, 0.426, 21.799], [10.209, 2.175, 23.754], [7.396, 9.176, 23.805], [2.468, 3.928, 21.979], [3.585, 9.173, 22.269], [4.954, 9.177, 23.742], [10.675, 0.524, 19.591], [2.543, 9.065, 18.51], [1.005, 0.424, 23.38], [10.249, 3.928, 21.8], [6.247, 7.425, 23.377], [1.103, 3.95, 17.689], [1.006, 3.925, 23.38], [7.306, 10.183, 13.521], [1.003, 7.423, 23.383], [9.824, 1.509, 17.752], [2.152, 5.67, 23.803], [9.16, 9.347, 19.882], [2.152, 2.178, 23.796], [6.637, 3.633, 18.681], [4.315, 2.13, 20.025], [7.938, 2.189, 18.414], [3.588, 5.676, 22.272], [8.838, 9.176, 22.281], [4.955, 2.176, 23.741], [10.57, 3.884, 19.729], [7.396, 2.175, 23.801], [6.748, 0.618, 18.447], [1.181, 2.2, 19.865], [8.84, 2.175, 22.279], [10.479, 7.422, 19.67], [3.587, 2.177, 22.267], [4.075, -0.009, 17.996], [9.031, 2.13, 20.139], [10.25, 7.422, 21.799], [1.183, 9.186, 20.027], [2.474, 5.677, 18.247], [7.818, 8.934, 18.371], [4.997, 7.424, 21.789], [1.28, 7.492, 18.085], [9.136, 4.084, 18.252], [2.023, 6.265, 14.46], [1.312, 0.03, 17.892], [7.145, 4.029, 15.064], [4.723, 8.9, 15.203], [5.382, 4.088, 15.258], [5.106, 6.586, 15.951], [3.268, 4.346, 11.871], [7.202, 4.913, 13.264], [2.529, 5.845, 16.179], [10.663, 10.244, 15.749], [7.415, 5.358, 16.405], [2.805, 1.983, 17.237], [6.21, 0.205, 15.906], [2.503, 8.209, 10.441], [1.021, 7.201, 8.985], [7.953, 2.692, 16.405], [8.545, 9.321, 11.448]]}, "run_times": ["melt and quench of 2 cells with the learned potential PET-MAD, 64 runs (163 atoms): 2,571 to 5,003 s each on 4 vCPUs (AMD EPYC, Intel Xeon).", "r²SCAN relaxation, 128 runs (163 atoms): 130 to 856 s each on 16 vCPUs (AMD EPYC, Intel Xeon).", "HSE06 single point, 4 runs (163 atoms): 419 to 709 s each on 16 vCPUs (AMD EPYC, Intel Xeon)."]}